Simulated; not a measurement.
{"reaction": "[TiO(H₂O)₅]²⁺ + H⁺ + e⁻ ⇌ [Ti(OH)(H₂O)₅]²⁺", "what": "Reduction of Ti(IV) with only water's ligands, at a net charge of +2, to Ti(III), with a proton for each electron", "about": "An equilibrium in water at 25 °C and infinite dilution, of the sort that decides what wet etches, cleans and polishes dissolve and keep in solution. A complex here has one central atom, and is given in its lowest form found, with whatever number of bound waters that has. Ions and ligands are crossed to fill series, so many of these species would really precipitate, polymerise or react further, or form too slowly to be seen, and none of that is considered.", "series": ["Reduction of M(IV) with only water's ligands, at a net charge of +2, to M(III), with a proton for each electron", "Reduction of Ti(IV) with only water's ligands, at a net charge of q, to Ti(III), with a proton for each electron"], "method": {"solvent": "There are two models of the water, both inside a continuum. The fuller one gives each solute 12 explicit outer waters, beyond any that are bound to its centre. The other has no outer waters. The continuum has no hydrogen bonds, and hydrates small or highly charged ions too weakly, so without outer waters a reaction that neutralises charge is often too favourable by many powers of ten.", "structures": "The learned potential OrbMol-v2, with a cheap continuum and corrections from DFT, searched the number of bound waters, the donors, the protons' places, the shape and the conformation. The lowest forms were then relaxed in B3LYP-D4 by PySCF, in C-PCM water with SMD's radii, with def2-SVP on H to F, def2-TZVP on heavier atoms (less the main groups' f functions), and diffuse functions on N, chalcogens and halogens. They were ranked by their free energy in ωB97M-V, the main method, less 8 kJ/mol for each bound water, which is our estimate of its gain from outer waters. The lowest was given outer waters, as were any close second and any likely form with one or two more bound waters, which may last only among outer ones. The lowest of those was then taken, by that method and the potential's vibrations, or by DFT's own where those were in doubt. It's used in every method. The model with no outer waters uses the form from which that cluster was begun, which needn't be its own lowest. Except under its clusters, a species is described below as it is with no outer waters.", "outer_waters": "The learned potential searched about 250 arrangements of the outer waters on that form, and B3LYP-D4 relaxed the whole of the likeliest cluster in which the solute keeps its protons and ligands. Its vibrations are from one-sided differences of DFT's forces, less the potential's estimate of their anharmonic error. A solute X has the chemical potential of X(H₂O)₁₂, less that of (H₂O)₁₂ at a twelfth of the liquid's concentration. One minimum so stands for the liquid's many arrangements. Bound waters may come off as it relaxes, which leaves more than 12 outer ones, and those further ones are subtracted at water's own chemical potential. The solute's conformation isn't searched again among the waters, so it may keep an inner hydrogen bond that they would really open. A free ligand, or an ion with only water's ligands, usually has the mean of two or three independent searches. Any CCSD(T) value with outer waters is ωB97M-V's, plus what CCSD(T) changes in the reaction without them, in which each proton is for this counted as H₃O⁺ less H₂O. There is none if a species has another form among the waters.", "free_energies": "All methods share the terms for nuclear motion: a rigid rotor with B3LYP-D4's unscaled harmonic vibrations, from differences of its forces, with Grimme's free-rotor entropy for modes under about 100 cm⁻¹. Small imaginary wavenumbers, which waters' nearly free turns often give, count as real. The terms include the spin's multiplicity and the symmetry number, which for a complex and its clusters is that of its donors on the nearest ideal polyhedron, halved if it's chiral and its ligand isn't. A linear complex has the whole molecule's, if that is larger. Other forms, conformers and orbital degeneracy aren't counted. Solutes are at 1 mol/L, and water is the pure liquid.", "stand_ins": "So it searched again, with a closed-shell element standing in for the centre, for the outer waters of [TiO(H₂O)₅]²⁺, and for the outer waters of [Ti(OH)(H₂O)₅]²⁺. DFT relaxed both results with the real element, and the second was taken if it was clearly lower or a new form.", "energies": "Final energies are single points by PySCF, in the def2-TZVPD basis with density fitting, in SMD's continuum of water at 25 °C, with SMD18's radii for Br and I and at least 2 Å for each metal. Elements past Kr have def2's scalar-relativistic core potentials, and there is no other relativity, no spin–orbit coupling and no counterpoise correction. The second continuum is C-PCM, with 1.2 times the van der Waals radii (1.32 Å for H, and at least 2.4 Å for metals) and no surface tensions. The values in a vacuum are on the same structures. There most ions with two or more negative charges don't bind their last electrons, which only the basis holds in. Open shells are unrestricted. Several fillings of the centre's open shell were tried where its levels lie close.", "water": "With outer waters, a water molecule's chemical potential is the step from (H₂O)₁₂ to (H₂O)₁₃, by the means of about 16 searches of each. Without them, it's that of one molecule in the continuum, at 55.34 mol/L.", "electrons": "The electron is at the standard hydrogen electrode, with H₂ gas at 1 bar calculated in the same method.", "properties": "Charges, spins and Wiberg's bond orders are of ωB97M-V's orbitals in SMD, in intrinsic atomic orbitals that are built on the free atoms' Hartree–Fock orbitals. The frontier levels are that calculation's too, where the lowest empty one is often a diffuse state, and the dipole is about the centre of mass.", "tests": "Of 464 species that were searched again with twice the starts, 13 came out over 14 kJ/mol lower with outer waters, which is 2.5 powers of ten in a constant, and 13 as much higher. The largest fall was 25 kJ/mol. Of 925 searches of outer waters on ions that had several, 1 ended over 25 kJ/mol above their middle one, or the lower of two. Such a stray is left out, but wouldn't be noticed in a complex with a ligand, which nearly always has only one. In 189 reactions with no outer waters, ωB97M-V/def2-QZVPPD was 2.9 kJ/mol from the main method on average (4.2% of their free energies' mean size). In 189 reactions with no outer waters, ωB97M-V by Psi4 was 0.9 kJ/mol from the main method on average (1.3% of their free energies' mean size).", "runs": "The runs below include those on rival forms, whose warnings needn't apply to the forms that are used."}, "results": [{"model": "with 12 outer waters", "equation": "[TiO(H₂O)₅]²⁺ + H⁺ + e⁻ ⇌ [Ti(OH)(H₂O)₅]²⁺", "known_error": "Against 76 potentials that were measured, or follow from measured constants, ωB97M-V's values with 12 outer waters were 0.20 V off on average (34% of their mean size), with a mean error of +0.12. The other methods' average misses were: PBE0-D3(BJ) 0.19, r²SCAN-D4 0.31, CCSD(T) 0.08 (on 12). Between like-charged cases that differ only in the ion or the ligand, the 104 changes were off by 35% of their measured mean size, and 96% of the 83 of 0.2 V or more had the right sign. Within one oxidation state, the 46 changes were off by 14% of their measured mean size, and 100% of the 35 of 0.2 V or more had the right sign. The check of ωB97M-V, whose marks were 0.3 V, 50% and 85%, was passed. For the 7 with this case's charges, the mean error was +0.11, with a standard deviation of 0.21. For the 47 with only water's ligands, the mean error was +0.14, with a standard deviation of 0.27. Too few have this ion to give an error for those.", "scatter": "Independent searches of one solute's outer waters scatter by about 6 kJ/mol, which here is a standard deviation of about 0.05 in the value.", "standard potential against the hydrogen electrode, in V": {"ωB97M-V": 0.33, "PBE0-D3(BJ)": 0.16, "r²SCAN-D4": -0.3}, "agreement": "The 3 methods differ in sign, and span 0.63, or 191% of ωB97M-V's value. They share the structures and the model of the water, whose errors aren't in that spread."}, {"model": "with no outer waters", "equation": "[TiO(H₂O)₅]²⁺ + H⁺ + e⁻ ⇌ [Ti(OH)(H₂O)₅]²⁺", "known_error": "Against 76 potentials that were measured, or follow from measured constants, ωB97M-V's values with no outer waters were 0.47 V off on average (83% of their mean size), with a mean error of +0.43. The other methods' average misses were: PBE0-D3(BJ) 0.36, r²SCAN-D4 0.27, LC-ωPBE-D3(BJ) 0.44, CCSD(T) 0.29 (on 12). Between like-charged cases that differ only in the ion or the ligand, the 104 changes were off by 29% of their measured mean size, and 99% of the 83 of 0.2 V or more had the right sign. Within one oxidation state, the 46 changes were off by 18% of their measured mean size, and 100% of the 35 of 0.2 V or more had the right sign. The check of ωB97M-V, whose marks were 0.3 V, 50% and 85%, was missed. For the 7 with this case's charges, the mean error was +0.40, with a standard deviation of 0.06. For the 47 with only water's ligands, the mean error was +0.43, with a standard deviation of 0.37. Too few have this ion to give an error for those.", "standard potential against the hydrogen electrode, in V": {"ωB97M-V": 0.37, "PBE0-D3(BJ)": 0.28, "r²SCAN-D4": -0.17, "LC-ωPBE-D3(BJ)": 0.41}, "agreement": "The 4 methods differ in sign, and span 0.58, or 157% of ωB97M-V's value. They share the structures and the model of the water, whose errors aren't in that spread.", "in_another_continuum": {"ωB97M-V in C-PCM": 0.47}}], "change_per_unit_of_pH_V": -0.059, "free_energy's_parts_kJ_per_mol, with H₂ as the reductant": {"ωB97M-V energy in a vacuum": -62.0, "ωB97M-V SMD solvation": 9.7, "B3LYP-D4 nuclear motion, with spin and symmetry": 16.4, "total with no outer waters": -35.9, "ωB97M-V change to the model with outer waters": 4.5, "total with 12 outer waters": -31.4}, "species": [{"species": "[TiO(H₂O)₅]²⁺", "spin": "singlet", "coordination_number": 6, "shape": "octahedral", "opposite_each_other": ["H₂O and H₂O", "H₂O and H₂O", "H₂O and O"], "bonds_to_the_centre": [{"donor": "O", "B3LYP-D4_lengths_Å": [1.616], "ωB97M-V_bond_orders": [2.12]}, {"donor": "H₂O", "B3LYP-D4_lengths_Å": [2.069, 2.074, 2.078, 2.078, 2.309], "ωB97M-V_bond_orders": [0.4, 0.4, 0.39, 0.39, 0.18]}], "ωB97M-V_charges_e": {"Ti": 1.46, "H₂O, on average": 0.22, "O": -0.54}, "most_positive_proton": {"on": "O", "ωB97M-V_charge_e": 0.457, "B3LYP-D4_bond_length_Å": 0.972}, "ωB97M-V_levels_eV": {"highest filled": -12.238, "lowest empty": -0.121}, "ωB97M-V_dipole_D": 10.23, "ωB97M-V_SMD_solvation_energy_kJ_per_mol": -983.9, "B3LYP-D4_zero_point_energy_kJ_per_mol": 331.2, "symmetry_number": 4, "searched": {"relaxations by the learned potential": 264, "constitutions ranked by DFT": 16, "forms that DFT began to relax": 6}, "other_forms": [{"form": "[Ti(OH)₂(H₂O)₄]²⁺", "spin": "singlet", "shape": "octahedral", "donors": {"H₂O": 4, "OH": 2}, "free_energy_above_it_with_no_outer_waters_kJ_per_mol": {"ωB97M-V": 10.5, "PBE0-D3(BJ)": 5.5, "r²SCAN-D4": -2.2, "LC-ωPBE-D3(BJ)": 15.5}}, {"form": "[TiO(H₂O)₆]²⁺", "spin": "singlet", "shape": "pentagonal bipyramidal", "donors": {"O": 1, "H₂O": 6}, "free_energy_above_it_with_no_outer_waters_kJ_per_mol": {"ωB97M-V": 32.3, "PBE0-D3(BJ)": 35.7, "r²SCAN-D4": 27.1, "LC-ωPBE-D3(BJ)": 39.4}}], "B3LYP-D4_harmonic_wavenumbers_cm⁻¹": "55 99 108 129 161 168 170 177 182 184 199 209 213 227 238 252 270 298 305 320 383 409 436 440 502 623 631 653 685 1026 1572 1575 1576 1584 1589 3725 3727 3728 3732 3755 3803 3806 3806 3808 3833", "B3LYP-D4_atoms_Å": "Ti 0.000 0.000 0.000; O 1.283 -0.983 1.299; O -0.091 -2.097 -0.963; O -1.333 0.487 -1.518; O 0.102 1.467 0.670; O -1.617 -0.693 1.105; O 1.559 0.192 -1.347; H 1.451 -0.641 2.194; H 1.330 -1.954 1.341; H -0.534 -2.825 -0.497; H -0.333 -2.195 -1.898; H -1.899 1.273 -1.430; H -1.861 -0.204 -1.955; H -1.796 -0.348 1.997; H -1.875 -1.631 1.096; H 1.702 -0.440 -2.073; H 1.873 1.063 -1.644", "forms_compared_with_outer_waters": {"about": "Each is from its own search, and as DFT left it. Their free energies are by ωB97M-V and the learned potential's vibrations, and are unsure by about 10 kJ/mol. ", "forms": [{"form": "[TiO(H₂O)₅]²⁺", "spin": "singlet", "shape": "octahedral", "donors": {"H₂O": 5, "O": 1}, "free_energy_kJ_per_mol": 0}, {"form": "[Ti(OH)₂(H₂O)₄]²⁺", "spin": "singlet", "shape": "octahedral", "donors": {"H₂O": 4, "OH": 2}, "free_energy_kJ_per_mol": 2}, {"form": "[TiO(H₂O)₆]²⁺", "spin": "singlet", "shape": "pentagonal bipyramidal", "donors": {"H₂O": 6, "O": 1}, "free_energy_kJ_per_mol": 41}]}, "its_clusters_with_outer_waters": [{"hydrogen_bonds_given_to_the_outer_waters": 9, "hydrogen_bonds_taken_from_them": 2, "ωB97M-V_charge_on_them_e": 0.73, "B3LYP-D4_bonds_to_the_centre_Å": {"O": [1.625], "H₂O": [2.032, 2.038, 2.077, 2.08, 2.508]}, "ωB97M-V_chemical_potential_less_that_with_no_outer_waters_kJ_per_mol": -43.9}, {"hydrogen_bonds_given_to_the_outer_waters": 10, "hydrogen_bonds_taken_from_them": 2, "ωB97M-V_charge_on_them_e": 0.79, "B3LYP-D4_bonds_to_the_centre_Å": {"O": [1.629], "H₂O": [2.034, 2.04, 2.065, 2.065, 2.54]}, "ωB97M-V_chemical_potential_less_that_with_no_outer_waters_kJ_per_mol": -38.7}], "the_first_cluster's_B3LYP-D4_atoms_Å": "Ti 0.000 0.000 0.000; O 1.403 -0.739 1.342; O 0.173 -2.264 -1.065; O -1.297 0.248 -1.551; O -0.112 1.507 0.598; O -1.450 -0.924 1.083; O 1.606 0.394 -1.261; H 2.191 -0.147 1.412; H 1.745 -1.681 1.354; H 0.144 -3.079 -0.512; H -0.577 -2.337 -1.706; H -1.271 1.101 -2.085; H -1.602 -0.523 -2.108; H -1.922 -0.456 1.789; H -1.785 -1.899 1.044; H 1.987 -0.326 -1.831; H 1.627 1.274 -1.741; O 4.194 -3.027 -0.583; H 3.645 -2.651 -1.313; H 4.513 -3.879 -0.915; O 0.194 -4.478 0.584; H 1.038 -4.153 0.984; H 0.397 -5.330 0.169; O -2.279 -3.326 1.018; H -2.828 -3.437 0.209; H -1.464 -3.858 0.875; O 2.414 -3.184 1.422; H 2.867 -3.367 2.259; H 3.118 -3.191 0.715; O 3.352 1.112 0.867; H 4.300 0.919 0.926; H 3.083 0.849 -0.037; O 1.603 2.849 -2.212; H 2.215 3.083 -2.927; H 1.959 3.281 -1.388; O 2.533 3.733 0.172; H 2.908 2.896 0.527; H 3.276 4.354 0.147; O -1.951 -2.580 -5.393; H -1.800 -1.790 -5.937; H -1.242 -3.191 -5.651; O -1.085 2.562 -2.758; H -0.129 2.763 -2.621; H -1.214 2.564 -3.719; O -1.957 -2.030 -2.709; H -2.710 -2.516 -2.303; H -1.956 -2.232 -3.676; O 2.463 -1.864 -2.373; H 2.448 -2.064 -3.321; H 1.601 -2.191 -2.000; O -3.866 -3.427 -1.278; H -4.088 -4.312 -1.613; H -4.723 -2.992 -1.138"}, {"species": "[Ti(OH)(H₂O)₅]²⁺", "spin": "doublet", "spins_tried": ["doublet"], "ωB97M-V_⟨S²⟩": 0.752, "coordination_number": 6, "shape": "octahedral", "opposite_each_other": ["H₂O and H₂O", "H₂O and H₂O", "H₂O and OH"], "bonds_to_the_centre": [{"donor": "OH", "B3LYP-D4_lengths_Å": [1.819], "ωB97M-V_bond_orders": [1.04]}, {"donor": "H₂O", "B3LYP-D4_lengths_Å": [2.105, 2.107, 2.115, 2.164, 2.204], "ωB97M-V_bond_orders": [0.36, 0.35, 0.35, 0.31, 0.27]}], "ωB97M-V_charges_e": {"Ti": 1.42, "OH": -0.36, "H₂O, on average": 0.19}, "ωB97M-V_spin_on_the_centre": 1.01, "most_positive_proton": {"on": "O", "ωB97M-V_charge_e": 0.445, "B3LYP-D4_bond_length_Å": 0.972}, "ωB97M-V_levels_eV": {"highest filled": -8.964, "lowest empty": 0.325}, "ωB97M-V_dipole_D": 11.04, "ωB97M-V_SMD_solvation_energy_kJ_per_mol": -974.2, "B3LYP-D4_zero_point_energy_kJ_per_mol": 352.0, "symmetry_number": 4, "searched": {"relaxations by the learned potential": 396, "constitutions ranked by DFT": 12, "forms that DFT began to relax": 12}, "B3LYP-D4_harmonic_wavenumbers_cm⁻¹": "67i 67 88 108 118 136 142 149 163 169 170 180 190 192 204 245 259 271 278 300 322 339 360 394 406 424 552 571 587 600 604 687 1574 1577 1581 1584 1589 3735 3738 3740 3743 3748 3811 3813 3816 3817 3820 3825", "B3LYP-D4_atoms_Å": "Ti 0.000 0.000 0.000; O -0.751 -0.925 1.374; O 1.716 0.664 1.042; O -1.059 1.786 0.611; O 0.777 1.401 -1.514; O 1.170 -1.530 -0.847; O -1.442 -0.404 -1.483; H -0.970 -0.723 2.296; H 2.595 0.286 0.871; H 1.849 1.602 1.256; H -0.875 2.600 0.113; H -2.026 1.730 0.686; H 1.727 1.602 -1.523; H 0.513 1.281 -2.441; H 0.913 -1.984 -1.668; H 2.141 -1.501 -0.832; H -1.268 -1.011 -2.222; H -2.027 0.294 -1.822", "its_clusters_with_outer_waters": [{"hydrogen_bonds_given_to_the_outer_waters": 10, "hydrogen_bonds_taken_from_them": 3, "ωB97M-V_charge_on_them_e": 0.64, "B3LYP-D4_bonds_to_the_centre_Å": {"OH": [1.879], "H₂O": [2.083, 2.088, 2.13, 2.179, 2.189]}, "ωB97M-V_chemical_potential_less_that_with_no_outer_waters_kJ_per_mol": -35.7}, {"hydrogen_bonds_given_to_the_outer_waters": 11, "hydrogen_bonds_taken_from_them": 1, "ωB97M-V_charge_on_them_e": 0.72, "B3LYP-D4_bonds_to_the_centre_Å": {"OH": [1.82], "H₂O": [2.12, 2.121, 2.124, 2.139, 2.382]}, "ωB97M-V_chemical_potential_less_that_with_no_outer_waters_kJ_per_mol": -29.9}, {"hydrogen_bonds_given_to_the_outer_waters": 10, "hydrogen_bonds_taken_from_them": 1, "ωB97M-V_charge_on_them_e": 0.7, "B3LYP-D4_bonds_to_the_centre_Å": {"OH": [1.884], "H₂O": [2.083, 2.112, 2.13, 2.138, 2.151]}, "ωB97M-V_chemical_potential_less_that_with_no_outer_waters_kJ_per_mol": -44.9}], "the_first_cluster's_B3LYP-D4_atoms_Å": "Ti 0.000 0.000 0.000; O -0.567 -1.370 1.155; O 1.629 0.682 1.115; O -1.238 1.485 1.026; O 0.482 1.687 -1.293; O 1.234 -1.220 -1.151; O -1.600 -0.346 -1.363; H -0.830 -2.256 0.860; H 2.538 0.677 0.712; H 1.496 1.560 1.564; H -1.951 1.820 0.430; H -1.685 1.065 1.808; H 1.376 1.626 -1.738; H -0.168 1.957 -1.993; H 1.387 -1.027 -2.112; H 2.088 -1.587 -0.797; H -1.381 -0.382 -2.331; H -2.303 0.338 -1.274; O 1.743 -0.464 -3.696; H 2.328 -0.993 -4.258; H 2.260 0.330 -3.415; O -1.343 2.386 -3.161; H -1.145 3.102 -3.784; H -1.294 1.543 -3.672; O -2.178 -0.127 2.973; H -1.751 -0.025 3.837; H -1.604 -0.756 2.469; O 1.209 4.245 -0.364; H 0.845 3.383 -0.670; H 0.503 4.891 -0.524; O 4.012 0.506 -0.116; H 4.830 0.792 0.318; H 4.051 -0.481 -0.174; O 2.915 1.595 -2.391; H 3.428 1.243 -1.626; H 3.124 2.561 -2.443; O 3.276 4.302 -2.227; H 2.539 4.415 -1.581; H 3.017 4.823 -3.002; O 0.852 3.044 2.162; H 1.072 3.632 1.407; H -0.033 2.702 1.919; O 4.806 -3.556 -2.334; H 4.173 -3.858 -3.004; H 5.449 -3.023 -2.829; O -0.945 -0.179 -3.979; H -1.331 -0.730 -4.676; H 0.034 -0.313 -4.019; O 3.620 -2.157 -0.331; H 4.061 -2.682 -1.049; H 3.658 -2.704 0.469; O -2.986 2.003 -1.002; H -2.552 2.344 -1.817; H -3.916 2.270 -1.044"}], "run_times": ["a search by a learned potential (OrbMol-v2, with a cheap continuum), with single points by B3LYP-D4 in C-PCM water in PySCF, 3 runs (3 to 21 atoms): 18 to 265 s each on 8 vCPUs (AMD EPYC, Intel Xeon).", "relaxation of the likeliest forms by B3LYP-D4 in C-PCM water, in PySCF, 4 runs (17 to 21 atoms): 244 to 882 s each on 8 vCPUs (AMD EPYC).", "a search by a learned potential (OrbMol-v2, with a cheap continuum), with single points and forces by B3LYP-D4 in C-PCM water in PySCF, 3 runs (20 to 21 atoms): 174 to 242 s each on 8 vCPUs (AMD EPYC, Intel Xeon).", "relaxation of the likeliest forms by B3LYP-D4 in C-PCM water, in PySCF (3 atoms): 17 s on 4 vCPUs (AMD EPYC).", "vibrations by B3LYP-D4 in C-PCM water, in PySCF, 2 runs (2 to 3 atoms): 5 to 7 s each on 4 vCPUs (AMD EPYC).", "def2-TZVPD single points in PySCF, in four functionals in SMD water, and in ωB97M-V also in C-PCM and a vacuum, 11 runs (2 to 21 atoms): 5 to 858 s each on 4 vCPUs (AMD EPYC).", "vibrations by B3LYP-D4 in C-PCM water, in PySCF, 5 runs (17 to 20 atoms): 204 to 477 s each on 16 vCPUs (AMD EPYC).", "a search for forms with more bound waters by a learned potential (OrbMol-v2, with a cheap continuum), with single points by B3LYP-D4 in C-PCM water in PySCF (20 atoms): 55 s on 8 vCPUs (AMD EPYC).", "a search of outer waters by a learned potential (OrbMol-v2, with a cheap continuum), 9 runs (53 to 56 atoms): 584 to 1,646 s each on 32 vCPUs (AMD EPYC, Intel Xeon).", "relaxation with outer waters by B3LYP-D4 in C-PCM water, in PySCF, 18 runs (53 to 56 atoms): 634 to 2,716 s each on 16 vCPUs (AMD EPYC, Intel Xeon).", "a search of outer waters by a learned potential (OrbMol-v2, with a cheap continuum), with a closed-shell stand-in for the centre, 9 runs (53 to 56 atoms): 1,347 to 2,131 s each on 32 vCPUs (AMD EPYC).", "def2-TZVPD single points in PySCF, in three functionals in SMD water, 9 runs (53 to 56 atoms): 1,061 to 1,744 s each on 16 vCPUs (AMD EPYC, Intel Xeon).", "vibrations with outer waters by B3LYP-D4 in C-PCM water, in PySCF, 13 runs (53 to 54 atoms): 1,410 to 2,275 s each on 32 vCPUs (AMD EPYC, Intel Xeon).", "relaxation by B3LYP-D4 in C-PCM water, in PySCF (2 atoms): 17 s on 4 vCPUs (AMD EPYC)."]}